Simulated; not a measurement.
{"formula": "Ca2Ga2O5", "space_group": "Ima2", "property": "Raman spectrum", "method": {"name": "harmonic modes at Γ, from force constants, Born charges and Raman tensors by perturbation theory in r²SCAN, with Placzek's formula for a powder's areas at 532 nm and 300 K, off resonance", "program": "The DFT code, with our own scripts for the modes, their symmetries and their areas", "known_error": "In our tests on 40 insulators, half of 110 measured Raman lines were met within 1.4%, and nine in ten within 7%; the line of largest area was the one that is measured strongest in 8 of 10 crystals (whose spectra we took from memory), and no efficiency was set against a measured one."}, "notes": ["Strongest means of largest area. Widths aren't calculated, and a narrow line may stand taller.", "Polar modes are given at their transverse frequencies, with only the Raman area that is scattered near those. Their longitudinal and oblique waves scatter at other frequencies, and are left out of the lines, the total and the shares.", "Stability away from Γ wasn't calculated.", "The remaining notes are on the crystal's structure and ground state.", "The gap in r²SCAN is typically 20 to 30% too narrow, by our tests."], "caution": "Some of these results are doubtful; see the notes after them.", "values": {"lines_allowed_by_symmetry": 51, "strongest_line_cm-1": 718, "strongest_line_percent_of_area": 33, "strongest_line_efficiency_1e-9_per_cm_per_sr": 41, "total_efficiency_1e-9_per_cm_per_sr": 130, "lines": [{"frequency_cm-1": 113, "symmetry": "B1", "area_percent_of_strongest": 3, "kinetic_energy_and_motion": "O 61%, Ca 38%"}, {"frequency_cm-1": 158, "symmetry": "A1", "area_percent_of_strongest": 18, "kinetic_energy_and_motion": "Ga 44%, Ca 28%, O 28%"}, {"frequency_cm-1": 269, "symmetry": "A1", "area_percent_of_strongest": 12, "kinetic_energy_and_motion": "Ca 64%, O 34%"}, {"frequency_cm-1": 296, "symmetry": "A1", "area_percent_of_strongest": 14, "kinetic_energy_and_motion": "O 44%, Ca 31%, Ga 26%"}, {"frequency_cm-1": 392, "symmetry": "A1", "area_percent_of_strongest": 40, "kinetic_energy_and_motion": "O 75%, Ga 18%"}, {"frequency_cm-1": 407, "symmetry": "A2", "area_percent_of_strongest": 11, "kinetic_energy_and_motion": "O 88%"}, {"frequency_cm-1": 416, "symmetry": "A1", "area_percent_of_strongest": 12, "kinetic_energy_and_motion": "O 96%"}, {"frequency_cm-1": 626, "symmetry": "A2", "area_percent_of_strongest": 13, "kinetic_energy_and_motion": "O 87%; stretches Ga–O"}, {"frequency_cm-1": 718, "symmetry": "A1", "area_percent_of_strongest": 100, "kinetic_energy_and_motion": "O 94%; stretches Ga–O"}, {"frequency_cm-1": 755, "symmetry": "A2", "area_percent_of_strongest": 2, "kinetic_energy_and_motion": "O 97%; stretches Ga–O"}], "other_lines_cm-1": [128, 148, 157, 164, 164, 175, 178, 184, 185, 192, 198, 200, 211, 222, 222, 247, 255, 261, 262, 289, 297, 304, 314, 322], "optical_modes_by_where_symmetry_allows_them": {"Raman": "12A2", "Raman and infrared": "13A1 + 12B1 + 14B2"}, "mean_electronic_permittivity": 3.62}, "structure": {"cell": {"a": 14.581, "b": 5.57, "c": 5.351}, "sites": [["Ca", "8c", 0.1071, 0.0276, 0], ["Ga", "4a", 0, 0, 0.4884], ["Ga", "4b", 0.25, 0.5706, 0.0354], ["O", "4b", 0.25, 0.6238, 0.3855], ["O", "8c", 0.0142, 0.7458, 0.2401], ["O", "8c", 0.1411, 0.0702, 0.4581]], "relaxed_in": "r²SCAN", "starting_structure": "a calculated one from the Materials Project"}, "ground_state": {"method": "r²SCAN", "program": "dft", "energy_above_hull_meV_per_atom": 9, "magnetic_order": "none"}, "notes_on_the_results": {"notes": ["Of the 51 lines, 10 are described in full, and 17 of the highest aren't listed at all. What is described has about 73% of the area, and takes in the 8 strongest.", "With a least direct gap of only 3.00 eV in r²SCAN, the Raman strengths are rough, and in our test a gap of 1.2 eV gave ZnO the wrong strongest line. They grow fast as a gap narrows, so any error in the gap shows in them, and a laser of 2.33 eV that is near the real gap, or above it, gives other strengths, by resonance."]}, "run_times": {"this_property": ["r²SCAN DFPT Γ-point phonons, permittivity and Born charges with their ground state (18 atoms, 48 k-points, 576-point k-mesh for the field's response in a reduced basis): 16 min on 16 vCPUs (Intel Xeon).", "r²SCAN DFPT Raman tensors and χ⁽²⁾ with their ground state (18 atoms, 3×3×3 k-mesh, 6×6×6 k-mesh for the field's response in a reduced basis): 34 min on 16 vCPUs (AMD EPYC).", "Together these used 13 vCPU-hours."]}}